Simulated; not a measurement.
{"film": "amorphous Ga–Zn oxide (Ga:Zn = 5:1)", "defect": "an oxygen vacancy", "method": "Plane-wave PAW DFT in VASP 6.6.1, with the potentials In_d, Ga_d_GW, Zn, O and H, at 450 eV, in a periodic amorphous cell of about 72 metal atoms, made self-consistent at the one k-point (¼, ¼, ¼). Each run begins with a rough one in PBEsol, which in a charged cell gives a BRMIX warning, as it starts from neutral atoms. Every run is a single point at a structure that r²SCAN relaxed in our DFT code, in a cell that a learned potential had quenched. A defect's structure is a minimum from a search about one site. It needn't be the lowest there, nor its charge the stable one. The cell has one defect for about 100 O, and a uniform background cancels any charge. Its O are matched to the perfect film's by the least movement, which also names any vacant site, and a distance from the defect is from the nearest of that site and its H. r²SCAN and LAK are meta-GGAs, and HSE06 is a screened hybrid. A quadrupole coupling, as NMR sees it, is C_Q = eQV_zz/h, where V_zz is the largest principal value in size of the electric field gradient at the nucleus, with the atoms at rest and no spin. η is that tensor's asymmetry, from 0 to 1, and near 1 the sign of C_Q means little. Q is 2.85783 for ²H, −25.58 for ¹⁷O, 772 for ¹¹⁵In, 107 for ⁷¹Ga and 122 for ⁶⁷Zn, in mb (Pyykkö, Mol. Phys. 116, 1328, 2018), the last good to 8%. The cores are frozen, so their polarisation is left out. The atoms described are any H, any hydroxyl's O, the nearest metal to any H on metal and, where electrons are trapped, the nearby metal or pair of metals whose spheres gain most s electrons in r²SCAN. Beside an H, those must also match the metals that hold the electrons in our DFT code. If that leaves no O or no metal, the most changed one is added, which is that within 4 Å whose 1s level the defect moves most, up or down. In, Ga and Zn count as bonded to O within 2.65, 2.35 and 2.5 Å, and to H within 2.45, 2.2 and 2.25, and H to O within 1.3.", "film's_making": "The film is modelled by 8 cubic, periodic and stoichiometric cells of 174 atoms, with no surface and no hydrogen of their own. A learned potential cooled each from a melt, at 10 K/ps from 1,900 to 700 K, at no pressure. r²SCAN relaxed the cells to zero pressure, though a cube keeps a shear stress of about 1 GPa, and aged them: it put a vacancy (neutral, and +2) or a proton at each O, or a hydride beside each metal atom, relaxed, undid that and relaxed again, and kept any form that was over 0.04 eV lower with no O–O or metal–metal bond. A wider search can still find lower ones. A sputtered or ALD film isn't made so, and its structure may differ.", "known_errors": "Against PySCF's r²SCAN with all electrons in 11 small molecules, the gradients at In, Ga and Zn were on average 10 to 12% too small with the usual potentials, and 2 to 4% with semicore ones, which free the next s and p shells. With either they were about 4% too small at O, and 3% too large at H. In four cells of amorphous InGaZnO₄, semicore potentials raised In's by 10%, Ga's by 9% and Zn's by 4%. No value here is corrected for that. In five defects' cells with the usual potentials, a cutoff of 600 eV or four k-points moved an element's in r²SCAN by under 1% on average. No larger cell was tried, and no second code has repeated a film.", "lab_check": "Against seven measured couplings of Zn, Ga and O in crystalline oxides and hydroxides, r²SCAN's median miss was 20%, which misses our bar of 15%, LAK's 20% and HSE06's 18%. r²SCAN's were 20 to 26% too small at three Ga, 43% at the one Zn, and up to 17% too large at three O. With semicore potentials, which we tried afterwards, its median miss was 18%. We found none at In or H, or in a film.", "series": "Quadrupole couplings: oxygen vacancies in amorphous Ga–Zn oxide (Ga:Zn = 5:1)", "cell": {"name": "cell 1, site 151, from a later search", "atoms_with_no_defect": "Ga60 Zn12 O102", "side_Å": 12.77, "film's_density_g/cm³": 5.2}, "charge": "+2", "metals_about_the_vacant_site_in_the_perfect_film": "Ga4", "atoms_within_4_Å_of_the_defect_or_described_below,_by_their_numbers_in_this_cell,_xyz_in_Å": "the vacant site: 0.00 0.00 0.00; Ga 25: -0.75 0.42 -1.79; O 87: -1.01 1.45 1.06; O 112: -1.60 -1.02 -0.85; Ga 29: 2.08 0.15 -0.25; O 146: 1.14 0.62 -1.78; O 157: -0.05 -1.18 2.00; Ga 16: -1.06 -1.98 0.66; Ga 48: 0.04 0.69 2.27; O 88: 1.82 0.75 1.46; O 143: 2.54 -1.63 -0.15; O 106: -1.23 2.19 -1.82; O 168: -0.16 -3.45 -0.04; O 155: -1.01 -0.27 -3.45; Ga 41: -2.61 2.25 1.07; O 162: 1.04 -2.37 -2.54; O 92: 1.70 3.25 0.08; O 159: -3.40 1.52 -0.41; O 99: 3.65 0.94 -0.89; O 114: -2.60 -2.47 1.60; Zn 69: 1.95 2.87 1.98", "nuclei": [{"nucleus": "¹⁷O of atom 112", "is": "the most changed O within 4 Å", "neighbours_(and_how_many_O_each_metal_has)": "Ga at 1.87 Å (4 O), Ga at 1.92 Å (4 O), Ga at 1.92 Å (4 O)", "from_the_defect_Å": 2.08, "in_the_perfect_film": "Ga at 1.81 Å (4 O), Ga at 1.89 Å (5 O), Ga at 2.02 Å (5 O)", "moved_from_there_Å": 0.33, "in_the_perfect_film_in_r²SCAN": {"C_Q_MHz": 5.51, "η": 0.2}, "C_Q_MHz": {"r²SCAN": 7.43, "LAK": 7.04, "HSE06": 7.61}, "η": {"r²SCAN": 0.17, "LAK": 0.18, "HSE06": 0.16}}, {"nucleus": "⁷¹Ga of atom 29", "is": "the most changed metal within 4 Å", "neighbours": "O at 1.83, 1.84, 1.86 and 1.87 Å; nearest metal Ga at 2.88 Å", "from_the_defect_Å": 2.1, "in_the_perfect_film": "O at 1.87, 1.92, 1.92, 1.93 and 1.94 Å; nearest metal Ga at 2.90 Å", "moved_from_there_Å": 0.21, "in_the_perfect_film_in_r²SCAN": {"C_Q_MHz": 12.0, "η": 0.4}, "C_Q_MHz": {"r²SCAN": 15.3, "LAK": 15.5, "HSE06": 15.9}, "η": {"r²SCAN": 0.72, "LAK": 0.72, "HSE06": 0.73}}], "other_atoms_within_4_Å": {"columns": "the atom (and its neighbours), its distance from the defect in Å, C_Q in MHz in the perfect film in r²SCAN, the same here in r²SCAN, LAK and HSE06, and η here in r²SCAN", "rows": ["Ga 25 (4 O, was 5 O) 1.98 15.1 -17.7 -17.7 -18.2 0.11", "O 87 (Ga2, was Ga3) 2.06 -5.42 -5.67 -5.27 -5.94 0.62", "O 146 (Ga3) 2.21 4.25 6.52 6.15 6.74 0.62", "O 157 (Ga3) 2.32 6.18 6.59 6.19 6.77 0.38", "Ga 16 (4 O, was 5 O) 2.34 -17.7 -9.4 -9.2 -9.5 0.95", "Ga 48 (4 O, was 5 O) 2.38 23.1 25.2 25.4 26.2 0.42", "O 88 (Ga2Zn2) 2.45 2.40 3.75 3.61 3.86 0.98", "O 143 (Ga3) 3.02 5.81 5.69 5.38 5.82 0.13", "O 106 (Ga3) 3.10 4.84 5.05 4.74 5.21 0.64", "O 168 (Ga3) 3.45 5.67 5.44 5.11 5.60 0.50", "O 155 (Ga3) 3.60 5.87 4.88 4.62 5.02 0.29", "Ga 41 (4 O) 3.61 -15.7 18.8 18.8 -19.6 1.00", "O 162 (Ga3) 3.63 5.56 5.59 5.28 5.77 0.58", "O 92 (Ga2Zn) 3.67 5.28 5.58 5.28 5.71 0.71", "O 159 (Ga3) 3.75 5.14 5.22 4.97 5.35 0.71", "O 99 (Ga3) 3.87 6.11 5.78 5.44 5.98 0.75", "O 114 (Ga3) 3.92 5.64 5.38 5.08 5.53 0.78", "Zn 69 (5 O) 3.99 27.8 29.3 29.9 29.4 0.46"]}, "run_times": ["r²SCAN ground state, with core levels and field gradients, in VASP, 2 runs (173 to 174 atoms): 551 to 692 s each on 16 vCPUs (AMD EPYC, Intel Xeon).", "LAK ground state, with core levels and field gradients, in VASP (173 atoms): 714 s on 16 vCPUs (AMD EPYC).", "HSE06 ground state, with core levels and field gradients, in VASP (173 atoms): 3,438 s on 16 vCPUs (AMD EPYC)."]}